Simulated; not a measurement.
{"formula": "ZrIrPdGa", "space_group": "F-43m", "property": "optical response and colour of a metal", "method": {"name": "r²SCAN", "program": "dft", "known_error": "In our tests on 21 metals, its reflectance near 633 nm missed the measured one by 4 percentage points in the median, but by 19 to 28 in copper, TiN and AuAl₂, and in an earlier test by 38 in VN."}, "notes": ["The spectrum is that of independent particles, without local fields or spin–orbit coupling. The free electrons' damping isn't calculated, but taken as 0.1 eV. The transitions between bands are smeared by 0.1 eV, and their lifetimes, which would smooth peaks and dips, are left out.", "A reflectance is a flat surface's at normal incidence, and the colour is that of its mirror reflection in daylight. They and ε are means over polarisations. The film is free-standing and has that mean ε, and the sunlight is AM1.5G. The sphere is far smaller than the wavelength, and a value for a range is a mean over photon energy. The dip is the lowest clear local minimum from 390 to 750 nm, and its place is only rough.", "The lowest plasmon is taken as the first energy at which ε₁ rises through zero with an ε₂ under 2, or under 5 if that zero is sharp. The strongest peak of energy loss can lie far higher. Over 8 eV ε₁ often grazes zero, so the plasmon can be many eV wide, and another zero could have counted. Its energy hasn't been tested against measurement."], "values": {"unscreened_plasma_energy_of_free_electrons_eV": 4.57, "lowest_plasmon_eV": 14.78, "interband_onset_eV": null, "reflectance_percent": {"450 nm": 40, "550 nm": 39, "633 nm": 45, "650 nm": 46}, "permittivity_at_633_nm": {"ε1": 3.1, "ε2": 15}, "dip_in_reflectance": {"wavelength_nm": 480, "reflectance_percent": 38}, "interband_ε2": {"0.5 eV": 56, "0.75 eV": 63, "1 eV": 35, "1.25 eV": 10, "1.5 eV": 8.1, "2 eV": 14, "3 eV": 15, "5 eV": 16}, "colour_CIELAB": {"L*": 70, "a*": 4, "b*": 1, "C*": 4}, "sunlight_absorbed_by_an_opaque_piece_percent": 47, "daylight_through_a_10_nm_film_percent": 35, "absorption_of_a_small_sphere_in_water_um2_per_um3": {"400 to 700 nm": 12, "700 to 1350 nm": 8.3}, "mean_interband_ε2_from_800_to_2500_nm": 34}, "structure": {"cell": {"a": 6.375}, "sites": [["Zr", "4a", 0, 0, 0], ["Ir", "4c", 0.25, 0.25, 0.25], ["Pd", "4d", 0.75, 0.75, 0.75], ["Ga", "4b", 0.5, 0.5, 0.5]], "relaxed_in": "r²SCAN", "starting_structure": "a calculated one from the Alexandria database"}, "ground_state": {"method": "r²SCAN", "program": "dft", "energy_above_hull_meV_per_atom": 96, "magnetic_order": "none"}, "notes_on_the_results": {"notes": ["The mean ε₁ first rises through zero at 1.51 eV, but with an ε₂ of 8.7 that is too damped to count as a plasmon. The lowest zero that is sharp, or has little loss, is the plasmon at 14.78 eV.", "Up to 8 eV, the mean ε₂ of the transitions between bands has local peaks of 65 at 0.7 eV, 15 at 1.9 eV and 20 at 3.3 eV. It is already over 1 at 0.3 eV, the lowest energy that is looked at, so no onset is given. A clear window, in which it stays under 1 just above the plasmon, is looked for only where the plasmon lies under 5 eV.", "Between 0.5 and 5 eV, a small sphere of it in water absorbs with its most prominent peak at 1.45 eV, where its cross-section for each volume is 18 μm² per μm³ and ε is −2.8 + 8.7i. By 5 eV that cross-section has risen further, to 34. The sphere's plasmon needs ε₁ near −3.5 and a small ε₂."]}, "run_times": {"this_property": ["r²SCAN single point with independent-particle optics (4 atoms, 1,024 k-points, 67 bands, k·p interpolation between the k-points): 32 s on 4 vCPUs (Intel Xeon)."]}}